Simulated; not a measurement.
{"material": "amorphous Si₅₂N₂₃H₁₈B₇ at 2.011 g/cm³", "nominal_atomic_percent": {"B": 7.0, "H": 18.0, "N": 23.0, "Si": 52.0}, "how_its_cells_were_made": "Learned potentials (NEPs) cooled 6 melts of about 114 atoms (starting temperature 3000 to 3400 K) at 6.5 to 28 K/ps, at the stated density. Of several coolings of each, the amorphous one of lowest energy was annealed by the learned potential PET-MAD. The amorphous ones were 4 from NEP89 and 2 from the NEP fitted to PBEsol. VASP, in r²SCAN+rVV10 without spin, then relaxed each glass's atoms at 0 K. Springs hindered gas molecules from forming while it was hot. The density is an input. So fast a quench leaves far more dangling bonds than a real film has, and the composition may really crystallise or unmix.", "cell": "Number 5 of 6. One cell's values scatter about the glass's.", "atoms_in_the_cell": {"B": 8, "H": 21, "N": 25, "Si": 59}, "structure": {"method": "A learned potential's quench, last relaxed in r²SCAN+rVV10 by our DFT code.", "cubic_cell_side_angstrom": 12.042, "positions_angstrom": {"B": [[4.36, 10.77, 10.33], [6.54, 9.51, 11.04], [4.8, 7.7, 2.65], [0.22, 8.1, 0.68], [11.33, 2.68, 11.52], [1.19, 1.03, 12.03], [1.94, 7.87, 4.65], [0.3, 10.13, 9.69]], "H": [[11.97, 9.19, 10.33], [10.55, 4.7, 2.37], [5.2, 7.82, 6.43], [2.16, 4.01, 11.66], [4.22, 3.21, 1.07], [5.43, 9.55, 7.54], [4.21, 6.97, 3.4], [12.0, 6.03, 0.54], [10.23, 5.87, 11.85], [5.78, 6.43, 11.89], [1.96, 3.49, 3.67], [3.68, 6.97, 9.65], [0.88, 7.89, 5.32], [3.24, 0.83, 2.66], [4.87, 11.07, 1.69], [10.19, 2.98, 11.76], [0.59, 6.94, 9.86], [5.72, 5.67, 9.59], [7.7, 5.27, 11.06], [6.24, 1.43, 10.97], [6.87, 3.77, 8.96]], "N": [[3.77, 11.72, 9.35], [7.83, 9.38, 8.52], [11.89, 1.57, 0.22], [6.2, 9.26, 0.35], [8.32, 9.56, 2.22], [2.33, 10.4, 3.03], [1.6, 7.73, 3.16], [11.81, 10.25, 8.35], [5.72, 10.24, 10.08], [9.43, 4.55, 9.32], [8.16, 7.25, 0.67], [12.0, 3.42, 10.46], [0.63, 6.71, 0.91], [1.68, 11.94, 0.77], [10.76, 8.37, 0.61], [6.29, 11.95, 7.88], [1.97, 1.53, 10.88], [8.87, 6.83, 7.41], [1.31, 9.13, 0.71], [1.26, 10.98, 10.3], [6.25, 7.58, 2.68], [9.26, 7.57, 10.18], [3.99, 8.58, 1.82], [8.55, 6.81, 4.49], [3.66, 10.3, 11.54]], "Si": [[7.63, 1.74, 11.47], [11.26, 5.35, 3.52], [2.03, 12.01, 2.48], [4.41, 5.89, 8.92], [8.87, 8.64, 7.34], [2.81, 4.7, 3.44], [2.45, 9.87, 4.77], [1.72, 3.21, 10.47], [2.43, 1.33, 5.61], [11.74, 11.59, 7.25], [9.21, 0.74, 2.85], [9.48, 0.36, 6.58], [7.59, 2.22, 1.87], [6.04, 2.79, 5.72], [2.14, 0.33, 9.62], [3.88, 11.46, 5.71], [10.11, 7.39, 3.82], [6.95, 4.51, 2.08], [8.3, 9.06, 10.14], [7.1, 5.88, 0.23], [10.05, 9.08, 2.12], [9.45, 1.4, 8.92], [9.69, 6.28, 8.91], [1.21, 6.2, 2.5], [12.03, 3.46, 7.14], [10.46, 4.05, 5.4], [11.19, 8.76, 7.63], [1.92, 10.51, 11.85], [12.01, 6.71, 8.51], [9.67, 7.25, 11.87], [4.54, 0.27, 7.86], [10.31, 1.72, 4.72], [7.23, 8.44, 1.5], [11.11, 8.94, 5.28], [6.35, 10.29, 8.43], [5.82, 1.88, 3.48], [7.05, 0.63, 6.43], [4.67, 9.86, 0.86], [1.16, 1.28, 7.6], [4.71, 3.68, 2.4], [1.44, 5.25, 7.25], [0.51, 0.86, 4.1], [4.75, 6.41, 6.65], [6.41, 5.12, 5.69], [0.39, 10.83, 5.18], [7.05, 6.27, 3.68], [10.67, 0.31, 0.57], [7.96, 10.78, 3.48], [9.04, 10.12, 5.51], [8.16, 3.29, 9.56], [2.99, 4.06, 8.59], [10.84, 3.44, 9.13], [11.06, 11.2, 2.48], [8.62, 5.81, 5.98], [5.94, 11.77, 4.45], [9.12, 11.95, 10.82], [2.3, 8.9, 2.16], [2.74, 6.12, 5.43], [4.0, 2.47, 7.02]]}}, "density": {"method": "It's an input.", "g_per_cm3": 2.01}, "pressure": {"method": "The static pressure at that density, in r²SCAN+rVV10 by our DFT code.", "known_error": "It was within 1.5 GPa of VASP's in 19 films. It depends on the quench, and isn't a prediction of a deposited film's stress.", "gpa": -3.5}, "thermal_conductivity": {"method": "Calculated by the harmonic theory of Allen and Feldman, in r²SCAN+rVV10 without spin, by our plane-wave PAW DFT code. That relaxed the cell's atoms again at its volume, to 0.003 eV/Å, and found its force constants by perturbation theory, at 500 eV and the k-point (¼, ¼, ¼). They were interpolated to 4×4×4 wavevectors. The long-ranged forces of the Born charges are left out in this cell, where the filled and empty levels at that k-point, which may be a defect's, lie within 0.5 eV, and the levels there are smeared by 0.05 eV. A mode's diffusivity sums its couplings to the others by the heat flux, and we gave that sum's delta function a Gaussian's standard deviation of 1.3 meV, which is four spacings of the lower half of the modes. The modes have Bose–Einstein statistics, and the structure is frozen at every temperature. Anharmonicity, the long free paths of sound waves, any electrons' heat and a film's interfaces are left out.", "known_error": "It failed its check, and can read far too low. For 17 films of silicon nitride, silicon and carbon at room temperature, it gave a median 0.7 of the measured value, and 0.4 to 1.0 for eight in ten. It told them apart no better than one constant does. Hydrogenated silicon came out at a third of the measured value, and a bulk diamond-like carbon at under a tenth. Three carbon films read 0.8 to 1.5 at room temperature, and 0.4 to 0.9 at 100 K.", "at_300_k_w_per_m_k": 0.615, "along_x_y_and_z_at_300_k_w_per_m_k": [0.605, 0.579, 0.662], "by_temperature_w_per_m_k": {"100 K": 0.336, "150 K": 0.459, "200 K": 0.535, "250 K": 0.583, "300 K": 0.615, "400 K": 0.652, "500 K": 0.672, "600 K": 0.684}}, "run_times": ["r²SCAN+rVV10 relaxation, perturbation theory and Allen–Feldman sums in our DFT code (113 atoms): 1,390 s on 16 vCPUs (AMD EPYC)."]}